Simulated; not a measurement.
{"series": "Ions by the loss of PH3 from MMe2(PH3), in the gas", "what_changes": "the central atom, M", "about": "These values are gathered from the members' own records, and the series may have further members that aren't given here. A pair of members is compared in the methods that have both. The methods disagree on it if two put it in opposite orders, each by more than any stated margin, and it's otherwise too close to tell if one is within that margin. Signs are counted likewise. A percentage is null where the mean size is within the margin. Agreement between methods doesn't show that they're right.", "quantities": [{"quantity": "the threshold at 0 K of dissociative ionisation, in eV", "methods_and_checks": ["A threshold is the least energy that an electron has to bring for the parts at rest, with no barrier or resonance calculated, and a negative one means that the step gives out energy. Single points in PySCF, in a triple-zeta basis with diffuse functions (quadruple zeta for CCSD(T)), on ωB97X-D3(BJ) structures, with a shared spin–orbit shift and, unless the value is vertical, zero-point energy. A member may never have been made. Each ion has the lowest form that any start reached. Other isomers weren't searched for, and may lie lower. The check that follows covers only the members that are marked as within it. On 16 measured thresholds of dissociative ionisation (of halomethanes, three hydrides and three carbonyls), ωB97M-V is off by a mean of 0.25 eV (2.1%), which passes the limit of 3% that was set beforehand, as do its trends."], "members": [{"member": "e⁻ + ZnMe2(PH3) → ZnMe2⁺ + PH3 + 2 e⁻", "ωB97M-V": 9.08, "PBE0-D3(BJ)": 8.89, "r²SCAN-D4": 8.83, "B2GP-PLYP-D3(BJ)": 8.98, "CCSD(T)": 9.07}, {"member": "e⁻ + BMe2(PH3) → BMe2⁺ + PH3 + 2 e⁻", "ωB97M-V": 6.73, "PBE0-D3(BJ)": 7.14, "r²SCAN-D4": 7.12, "B2GP-PLYP-D3(BJ)": 6.89, "CCSD(T)": 6.95}, {"member": "e⁻ + AlMe2(PH3) → AlMe2⁺ + PH3 + 2 e⁻", "ωB97M-V": 6.32, "PBE0-D3(BJ)": 6.7, "r²SCAN-D4": 6.78, "B2GP-PLYP-D3(BJ)": 6.51, "CCSD(T)": 6.57}, {"member": "e⁻ + GaMe2(PH3) → GaMe2⁺ + PH3 + 2 e⁻", "ωB97M-V": 6.1, "PBE0-D3(BJ)": 6.27, "r²SCAN-D4": 6.4, "B2GP-PLYP-D3(BJ)": 6.19, "CCSD(T)": 6.24}, {"member": "e⁻ + InMe2(PH3) → InMe2⁺ + PH3 + 2 e⁻", "ωB97M-V": 6.02, "PBE0-D3(BJ)": 6.08, "r²SCAN-D4": 6.18, "B2GP-PLYP-D3(BJ)": 6.05, "CCSD(T)": 6.08}], "agreement": {"margin": 0.05, "all methods": {"on_each_member's_sign": {"agree": 5, "disagree": 0}, "on_each_pair's_order": {"agree": 10, "disagree": 0}}, "PBE0-D3(BJ) against ωB97M-V": {"on_each_member's_sign": {"agree": 5, "disagree": 0}, "on_each_pair's_order": {"agree": 10, "disagree": 0}, "mean_difference": 0.166, "mean_absolute_difference_as_percent_of_the_mean_size": 3.5, "mean_absolute_difference_in_changes_between_members_as_percent_of_their_mean_size": 22.5}, "r²SCAN-D4 against ωB97M-V": {"on_each_member's_sign": {"agree": 5, "disagree": 0}, "on_each_pair's_order": {"agree": 10, "disagree": 0}, "mean_difference": 0.212, "mean_absolute_difference_as_percent_of_the_mean_size": 4.6, "mean_absolute_difference_in_changes_between_members_as_percent_of_their_mean_size": 24.4}, "B2GP-PLYP-D3(BJ) against ωB97M-V": {"on_each_member's_sign": {"agree": 5, "disagree": 0}, "on_each_pair's_order": {"agree": 10, "disagree": 0}, "mean_difference": 0.074, "mean_absolute_difference_as_percent_of_the_mean_size": 1.7, "mean_absolute_difference_in_changes_between_members_as_percent_of_their_mean_size": 10.5}, "CCSD(T) against ωB97M-V": {"on_each_member's_sign": {"agree": 5, "disagree": 0}, "on_each_pair's_order": {"agree": 10, "disagree": 0}, "mean_difference": 0.132, "mean_absolute_difference_as_percent_of_the_mean_size": 2.0, "mean_absolute_difference_in_changes_between_members_as_percent_of_their_mean_size": 10.1}}}, {"quantity": "the threshold at 0 K of dissociative attachment, with the electron on what remains, in eV", "methods_and_checks": ["A threshold is the least energy that an electron has to bring for the parts at rest, with no barrier or resonance calculated, and a negative one means that the step gives out energy. Single points in PySCF, in a triple-zeta basis with diffuse functions (quadruple zeta for CCSD(T)), on ωB97X-D3(BJ) structures, with a shared spin–orbit shift and, unless the value is vertical, zero-point energy. A member may never have been made. Each ion has the lowest form that any start reached. Other isomers weren't searched for, and may lie lower. Thresholds of attachment aren't checked against measurements."], "members": [{"member": "e⁻ + BMe2(PH3) → BMe2⁻ + PH3", "ωB97M-V": 0.81, "PBE0-D3(BJ)": 1.18, "r²SCAN-D4": 1.16, "B2GP-PLYP-D3(BJ)": 0.94, "CCSD(T)": 0.72}, {"member": "e⁻ + AlMe2(PH3) → AlMe2⁻ + PH3", "ωB97M-V": -0.6, "PBE0-D3(BJ)": -0.27, "r²SCAN-D4": -0.2, "B2GP-PLYP-D3(BJ)": -0.4, "CCSD(T)": -0.59}, {"member": "e⁻ + GaMe2(PH3) → GaMe2⁻ + PH3", "ωB97M-V": -0.77, "PBE0-D3(BJ)": -0.52, "r²SCAN-D4": -0.49, "B2GP-PLYP-D3(BJ)": -0.62, "CCSD(T)": -0.77}, {"member": "e⁻ + InMe2(PH3) → InMe2⁻ + PH3", "ωB97M-V": -1.03, "PBE0-D3(BJ)": -0.88, "r²SCAN-D4": -0.89, "B2GP-PLYP-D3(BJ)": -0.97, "CCSD(T)": -1.09}], "agreement": {"margin": 0.05, "all methods": {"on_each_member's_sign": {"agree": 4, "disagree": 0}, "on_each_pair's_order": {"agree": 6, "disagree": 0}}, "PBE0-D3(BJ) against ωB97M-V": {"on_each_member's_sign": {"agree": 4, "disagree": 0}, "on_each_pair's_order": {"agree": 6, "disagree": 0}, "mean_difference": 0.275, "mean_absolute_difference_as_percent_of_the_mean_size": 34.3, "mean_absolute_difference_in_changes_between_members_as_percent_of_their_mean_size": 13.0}, "r²SCAN-D4 against ωB97M-V": {"on_each_member's_sign": {"agree": 4, "disagree": 0}, "on_each_pair's_order": {"agree": 6, "disagree": 0}, "mean_difference": 0.292, "mean_absolute_difference_as_percent_of_the_mean_size": 36.4, "mean_absolute_difference_in_changes_between_members_as_percent_of_their_mean_size": 14.9}, "B2GP-PLYP-D3(BJ) against ωB97M-V": {"on_each_member's_sign": {"agree": 4, "disagree": 0}, "on_each_pair's_order": {"agree": 6, "disagree": 0}, "mean_difference": 0.135, "mean_absolute_difference_as_percent_of_the_mean_size": 16.8, "mean_absolute_difference_in_changes_between_members_as_percent_of_their_mean_size": 7.7}, "CCSD(T) against ωB97M-V": {"on_each_member's_sign": {"agree": 4, "disagree": 0}, "on_each_pair's_order": {"agree": 6, "disagree": 0}, "mean_difference": -0.035, "mean_absolute_difference_as_percent_of_the_mean_size": 5.0, "mean_absolute_difference_in_changes_between_members_as_percent_of_their_mean_size": 6.3}}}]}